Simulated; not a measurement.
{"material": "amorphous Al₈₄Hf₁₆ oxide", "family": "amorphous high-κ oxides", "design": {"base": "Al", "second": "Hf", "second_percent": 16, "third": null, "third_percent": 0, "fourth": null, "fourth_percent": 0, "nitrogen": 0}, "nominal_atomic_percent": {"Al": 32.56, "Hf": 6.2, "O": 61.24}, "method": "One cell of this glass, which learned potentials quenched from the melt and DFT then relaxed. One cell's values scatter about the glass's. Springs kept the hot anions from pairing. So fast a quench leaves more disorder than a real glass has, and the composition may really crystallise or unmix. VASP then calculated the cells in r²SCAN+rVV10 at one k-point, without spin. A learned potential proposes how the ions follow a strain or a field, and directions in which it slides are pinned. That can leave one cell's modulus a fifth too high. The moduli are Voigt's averages, an upper bound. Neighbours are counted within 1.32 times the cation's usual distance to its three nearest anions, and their means are over the cations. The mean bond length averages each kind of bond's median. The formation energy is from the elements' crystals and molecules, with no correction. The electrons' responses are plain r²SCAN's. The spectrum is of independent electrons on a finer mesh, with the empty bands raised by HSE06's shift. Tauc's line is fitted where α is 30,000 to 200,000 per cm, and no gap is given where it ends well below the cells' lowest transitions. The index is at 633 nm, from ε∞ in a finite field, with that spectrum's dispersion.", "check_against_measurements": {"summary": "Against measurements on dense films and bulk glasses of oxides and oxynitrides, this method's mean error, and its root-mean-square error in a change, were: density 1% low and 5% (45 cases); Young's modulus 18% low and 21% (29 cases); index 1% high and 3% (34 cases); dielectric constant κ 3% low and 37% (76 cases); Tauc gap 13% low and 23% (31 cases, and 1 with no value). Over amorphous materials of all sorts, they were 1% high and 2% for 50 bond lengths, and 1% high and 13% for 53 coordination numbers. No formation energy or thermal conductivity was compared.", "properties": {"density": {"bar": "met", "least_change_taken_as_resolved": "12%"}, "Young's modulus": {"bar": "missed, with an error in a change of 21% (23% among films), against a bar of 11% and 64% for predicting no change", "least_change_taken_as_resolved": "26%"}, "refractive index": {"bar": "missed, with an error in a change of 4.1% among films, against a bar of 3.5% and 19% for predicting no change", "least_change_taken_as_resolved": "7%"}, "dielectric constant κ": {"bar": "missed, with an error in a change of 37% (45% among films), against a bar of 15% and 90% for predicting no change", "least_change_taken_as_resolved": "57%"}, "Tauc gap": {"bar": "missed, with an error in a change of 23%, against a bar of 9% and 39% for predicting no change", "least_change_taken_as_resolved": "26%"}, "mean bond length": {"bar": "missed, with an error in a change of 2.7% among films, against a bar of 2% and 22% for predicting no change", "least_change_taken_as_resolved": "4%"}, "mean coordination number": {"bar": "missed, with an error in a change of 13% (15% among films), against a bar of 10% and 69% for predicting no change", "least_change_taken_as_resolved": "17%"}}}, "atoms_in_the_cell": {"Al": 32, "Hf": 6, "O": 60}, "density_g_per_cm3": 4.353, "youngs_modulus_gpa": 145.797, "mean_coordination": 4.842, "mean_bond_length_angstrom": 1.865, "formation_energy_ev_per_atom": -3.317, "bulk_modulus_gpa": 110.067, "shear_modulus_gpa": 56.986, "failures": [], "structure_from_the_learned_potential": {"cubic_cell_side_angstrom": 10.351, "positions_angstrom": {"Al": [[9.328, 9.526, 6.592], [0.417, 7.284, 6.074], [0.74, 5.431, 3.765], [7.837, 2.748, 8.086], [2.326, 8.229, 3.091], [5.239, 7.909, 8.317], [0.161, 3.768, 8.591], [2.115, 6.557, 8.595], [9.497, 7.415, 2.013], [3.196, 3.528, 7.513], [0.049, 9.844, 3.727], [6.2, 6.832, 5.977], [0.74, 8.965, 0.371], [1.196, 1.431, 6.886], [4.852, 4.391, 4.806], [7.558, 2.625, 2.201], [3.15, 6.919, 5.318], [7.497, 7.559, 0.099], [8.558, 1.554, 5.206], [1.274, 1.516, 0.12], [2.547, 2.559, 3.399], [7.559, 8.954, 3.936], [7.043, 5.416, 8.085], [6.59, 6.262, 2.972], [8.958, 4.699, 5.918], [6.37, 10.286, 1.28], [3.343, 0.285, 1.71], [10.005, 2.85, 3.419], [9.751, 7.086, 8.914], [4.946, 4.286, 2.106], [2.562, 4.418, 10.194], [5.735, 0.878, 3.94]], "Hf": [[8.555, 0.531, 9.835], [2.767, 9.735, 8.64], [5.347, 2.529, 9.955], [3.196, 0.08, 5.018], [6.445, 0.111, 7.189], [4.048, 7.209, 0.672]], "O": [[1.161, 8.244, 9.098], [9.635, 7.828, 7.287], [3.529, 7.708, 8.916], [8.994, 4.123, 7.588], [7.649, 6.952, 1.751], [7.43, 1.897, 6.577], [9.115, 3.251, 2.049], [2.193, 1.741, 1.744], [2.437, 6.114, 0.354], [1.18, 3.317, 10.079], [0.122, 8.815, 5.22], [2.068, 6.984, 6.714], [4.868, 0.726, 0.776], [2.261, 10.222, 6.753], [5.572, 6.282, 7.682], [9.259, 2.295, 9.112], [4.227, 3.576, 6.151], [8.04, 6.493, 9.096], [9.76, 1.117, 3.798], [3.891, 2.376, 8.678], [9.487, 7.89, 0.197], [5.165, 0.466, 5.551], [5.045, 6.095, 1.991], [10.298, 0.25, 0.467], [8.305, 9.901, 8.044], [2.09, 6.575, 3.907], [3.983, 3.842, 0.645], [4.784, 9.781, 8.323], [7.095, 1.929, 3.814], [9.84, 5.953, 2.783], [1.178, 3.746, 3.457], [5.749, 7.503, 10.015], [3.444, 8.481, 4.638], [3.887, 3.743, 3.426], [1.386, 3.164, 7.313], [4.669, 6.12, 5.241], [6.239, 3.388, 1.352], [6.861, 7.388, 4.328], [6.726, 1.346, 8.918], [0.466, 5.672, 8.738], [6.611, 3.857, 8.793], [6.224, 4.672, 3.656], [3.669, 8.685, 1.947], [2.106, 1.774, 5.006], [2.358, 10.019, 0.289], [1.808, 9.931, 3.42], [0.932, 8.121, 1.921], [9.96, 0.866, 6.405], [9.159, 3.28, 4.935], [1.42, 0.96, 8.72], [2.983, 4.956, 8.53], [7.548, 1.217, 1.131], [9.047, 8.892, 2.997], [7.935, 9.965, 5.376], [7.314, 9.318, 0.202], [4.068, 1.007, 3.291], [7.459, 5.57, 6.276], [6.313, 9.813, 2.992], [6.191, 8.429, 6.813], [10.32, 5.718, 5.407]]}}, "structure_relaxed_by_dft": {"cubic_cell_side_angstrom": 10.335, "positions_angstrom": {"Al": [[9.316, 9.513, 6.574], [0.418, 7.278, 6.055], [0.741, 5.418, 3.763], [7.813, 2.736, 8.079], [2.335, 8.218, 3.096], [5.237, 7.899, 8.303], [0.148, 3.76, 8.58], [2.112, 6.541, 8.581], [9.473, 7.404, 2.012], [3.186, 3.518, 7.512], [0.055, 9.814, 3.682], [6.193, 6.82, 5.967], [0.741, 8.96, 0.38], [1.196, 1.432, 6.859], [4.859, 4.369, 4.809], [7.55, 2.624, 2.19], [3.155, 6.9, 5.315], [7.486, 7.541, 0.092], [8.551, 1.545, 5.193], [1.276, 1.514, 0.119], [2.549, 2.552, 3.403], [7.533, 8.944, 3.928], [7.049, 5.399, 8.062], [6.58, 6.248, 2.966], [8.947, 4.685, 5.902], [6.357, 10.263, 1.273], [3.334, 0.291, 1.716], [9.998, 2.834, 3.397], [9.746, 7.082, 8.901], [4.935, 4.281, 2.108], [2.54, 4.416, 10.196], [5.724, 0.891, 3.935]], "Hf": [[8.544, 0.527, 9.82], [2.755, 9.724, 8.629], [5.333, 2.528, 9.946], [3.196, 0.082, 5.017], [6.433, 0.114, 7.175], [4.037, 7.199, 0.664]], "O": [[1.16, 8.225, 9.096], [9.631, 7.829, 7.276], [3.525, 7.691, 8.896], [8.961, 4.124, 7.579], [7.635, 6.931, 1.743], [7.418, 1.895, 6.563], [9.106, 3.25, 2.031], [2.183, 1.745, 1.75], [2.415, 6.115, 0.36], [1.174, 3.309, 10.061], [0.117, 8.798, 5.186], [2.065, 6.974, 6.707], [4.858, 0.725, 0.776], [2.253, 10.194, 6.743], [5.577, 6.274, 7.67], [9.241, 2.296, 9.1], [4.238, 3.553, 6.159], [8.035, 6.486, 9.074], [9.754, 1.106, 3.776], [3.863, 2.355, 8.676], [9.478, 7.876, 0.202], [5.163, 0.462, 5.542], [5.035, 6.088, 1.986], [10.281, 0.254, 0.477], [8.295, 9.883, 8.027], [2.091, 6.564, 3.905], [3.97, 3.842, 0.648], [4.777, 9.762, 8.318], [7.095, 1.924, 3.804], [9.834, 5.943, 2.774], [1.18, 3.738, 3.458], [5.741, 7.492, 10.003], [3.452, 8.464, 4.639], [3.88, 3.742, 3.432], [1.376, 3.166, 7.301], [4.67, 6.097, 5.235], [6.223, 3.378, 1.349], [6.842, 7.378, 4.318], [6.718, 1.343, 8.908], [0.466, 5.661, 8.716], [6.589, 3.852, 8.784], [6.218, 4.657, 3.646], [3.664, 8.677, 1.94], [2.097, 1.775, 5.019], [2.349, 10.022, 0.291], [1.827, 9.927, 3.42], [0.916, 8.144, 1.95], [9.941, 0.864, 6.385], [9.152, 3.271, 4.916], [1.402, 0.956, 8.701], [2.982, 4.945, 8.531], [7.534, 1.212, 1.13], [9.011, 8.88, 2.981], [7.919, 9.951, 5.366], [7.307, 9.298, 0.2], [4.058, 1.027, 3.289], [7.451, 5.561, 6.248], [6.29, 9.804, 2.988], [6.184, 8.42, 6.795], [10.309, 5.706, 5.402]]}}, "run_times": ["melt and quench on the learned potential PET-MAD-S 1.6, 6 runs (98 atoms): 6,262 to 6,915 s each on 4 vCPUs (AMD EPYC).", "r²SCAN+rVV10 relaxation in VASP, 6 runs (98 atoms): 182 to 388 s each on 16 vCPUs (AMD EPYC, Intel Xeon).", "r²SCAN response to a field in VASP, 4 runs (98 atoms): 482 to 893 s each on 16 vCPUs (AMD EPYC).", "r²SCAN+rVV10 force constants in VASP, 4 runs (98 atoms): 388 to 671 s each on 16 vCPUs (AMD EPYC, Intel Xeon).", "r²SCAN+rVV10 elastic constants in VASP, 6 runs (98 atoms): 420 to 745 s each on 16 vCPUs (AMD EPYC, Intel Xeon).", "HSE06 levels in VASP, 4 runs (98 atoms): 98 to 168 s each on 16 vCPUs (AMD EPYC, Intel Xeon).", "r²SCAN optical spectrum in VASP, 4 runs (98 atoms): 250 to 460 s each on 16 vCPUs (AMD EPYC)."]}